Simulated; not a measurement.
{"formula": "CeCoPa2O8", "space_group": "P2/m", "property": "magnetic ground state among collinear orders", "method": {"name": "r²SCAN+U (U = 1 eV on Ce and 2.3 eV on Co)", "program": "dft", "known_error": "On oxides and halides with a U in our tests, it told rightly whether a magnet has a net moment or is an antiferromagnet in 158 of 184, missed measured ordered moments by 0.3 μB on average, and gave an order to 10 of 11 that really have none."}, "notes": ["The moments are spins alone, and a site's is that within a sphere whose radius is about 0.4 of its atom's shortest bond.", "A label such as O4 counts that element's sites, in the structure's order.", "The values with spin–orbit coupling rest on a further run, with no atom moved and the spins started along c. All the others leave it out.", "Few compounds of Pa have been made, so a missing competing phase is likelier than usual.", "In our tests on oxides, the gap in r²SCAN with a U missed measured ones by 0.5 eV on average, and was about as often too wide as too narrow.", "With spin–orbit coupling a gap in r²SCAN+U is usually too narrow, so it needn't be nearer the real one than the gap without."], "caution": "Some of these results are doubtful; see the notes after them.", "values": {"magnetic_order": "antiferromagnetic", "kind_of_order_is_decided_in_this_method": false, "net_moment_μB_per_formula_unit": 0.0, "site_moments_μB": {"Co": [2.61, -2.61], "O4": [0.04, -0.04]}, "with_spin_orbit": {"sizes_of_spin_moments_μB": {"Co": 2.61}}, "without_it_on_the_same_k_points": {"sizes_of_spin_moments_μB": {"Co": 2.61}}, "list_of_orders": [{"order": "the ground state's order (spins opposed in none of the Co–Co pairs at 3.79 Å, all at 5.33 Å and none at 7.55 Å)", "energy_meV_per_magnetic_atom": -0.3}, {"order": "spins opposed in none of the Co–Co pairs at 3.79 Å, all at 5.33 Å and all at 7.55 Å", "energy_meV_per_magnetic_atom": -0.2}, {"order": "parallel spins", "energy_meV_per_magnetic_atom": 0}, {"order": "spins opposed in none of the Co–Co pairs at 3.79 Å, none at 5.33 Å and all at 7.55 Å", "energy_meV_per_magnetic_atom": 0.1}, {"order": "spins opposed in all of the Co–Co pairs at 3.79 Å, all at 5.33 Å and none at 7.55 Å", "energy_meV_per_magnetic_atom": 0.2}]}, "structure": {"cell": {"a": 5.334, "b": 3.785, "c": 7.554, "beta": 93.92}, "sites": [["Ce", "1a", 0, 0, 0], ["Co", "1c", 0, 0, 0.5], ["Pa", "2n", 0.4742, 0.5, 0.7378], ["O", "2m", 0.2126, 0, 0.7359], ["O", "2m", 0.3053, 0, 0.2325], ["O", "2n", 0.2543, 0.5, 0.9908], ["O", "2n", 0.2574, 0.5, 0.4821]], "relaxed_in": "r²SCAN+U (U = 1 eV on Ce and 2.3 eV on Co)", "starting_structure": "a calculated one from the Alexandria database"}, "ground_state": {"method": "r²SCAN+U", "program": "dft", "energy_above_hull_meV_per_atom": 23}, "notes_on_the_results": {"notes": ["By their coarse meshes of k-points, the list's energies can be several meV off.", "The lowest orders that were compared lie within 1 meV per magnetic atom of each other, so in this method the crystal would order only below about 10 K, if at all, unless other pairs of spins couple more strongly.", "The magnetic order is undecided, since the lowest states are too close to rank with confidence. One of them has a net moment of 3.0 μB per formula unit, and the values are for another. Spins are parallel out to 3.79 Å, and opposed in all of the Co–Co pairs at 5.33 Å and in all at 6.54 Å. The spins form alternating (100) layers, 5.3 Å apart.", "This is the lowest state found from nine collinear starts. The list's distances and energies, per Co, are from rougher runs with fewer k-points, on the structure relaxed from parallel spins. With the full k-points, and relaxed only where that promised a gain, this state lies 0.3 meV per Co below parallel spins. Relaxing this order promised next to no gain, so its structure is the one to which the parallel start relaxed. The gap depends on the order: in r²SCAN+U and on the same k-points, another state, with a net moment of 3.0 μB per formula unit, has a gap that is 0.08 eV narrower. In the rougher runs, an opposed order at +0.2 meV per Co has a gap in r²SCAN+U that is 0.15 eV wider than parallel spins'. The list leaves out further states, from +0.3 up.", "The electrons with a U may settle in several states, and this is the lowest that a search found in this cell."]}}